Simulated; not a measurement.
{"formula": "CoPt6Ga", "space_group": "P4/mmm", "property": "magnetic ground state among collinear orders", "method": {"name": "r²SCAN", "program": "dft", "known_error": "On metals of V to Ni other than oxides and halides in our tests, it told rightly whether a magnet has a net moment or is an antiferromagnet in 82 of 96, made strong magnets' net moments 14% too large on average, and gave moments to 13 of 22 that have no magnetic order. Its competing phases and elements may have used any of our builds. Put on one zero, their energies agreed within 0.13 meV per atom in nine of ten, but about one magnetic run in fifty ended in another state."}, "notes": ["The moments are spins alone, and a site's is that within a sphere whose radius is about 0.4 of its atom's shortest bond.", "The values with spin–orbit coupling rest on a further run, with no atom moved and the spins started along c. All the others leave it out.", "r²SCAN puts the magnetic metals Cr, Fe and Co too low in energy beside many of their compounds, so one that has been made can seem unstable, most of all where that element is among its competing phases.", "Plain r²SCAN's moments in the antiferromagnetic metals that we tested were about right where the measured ones are large, but 1 to 2 μB too high where those are about 2 μB or less. Plain r²SCAN also gives moments, small or large, to many metals that have no magnetic order."], "caution": "Some of these results are doubtful; see the notes after them.", "structure": {"cell": {"a": 3.886, "c": 7.807}, "sites": [["Co", "1a", 0, 0, 0], ["Pt", "1c", 0.5, 0.5, 0], ["Pt", "1d", 0.5, 0.5, 0.5], ["Pt", "4i", 0, 0.5, 0.2468], ["Ga", "1b", 0, 0, 0.5]], "relaxed_in": "r²SCAN", "starting_structure": "a calculated one from the Alexandria database"}, "values": {"magnetic_order": "antiferromagnetic", "kind_of_order_is_decided_in_this_method": true, "net_moment_μB_per_formula_unit": 0.0, "site_moments_μB": {"Co": [2.4, -2.4]}, "with_spin_orbit": {"sizes_of_spin_moments_μB": {"Co": 2.4}}, "without_it_on_the_same_k_points": {"sizes_of_spin_moments_μB": {"Co": 2.42}}, "list_of_orders": [{"order": "the ground state's order (spins opposed in all of the Co–Co pairs at 3.89 Å and all at 7.81 Å)", "energy_meV_per_magnetic_atom": -13.4}, {"order": "spins opposed in none of the Co–Co pairs at 3.89 Å and all at 7.81 Å", "energy_meV_per_magnetic_atom": -1.0}, {"order": "parallel spins", "energy_meV_per_magnetic_atom": 0}, {"order": "spins opposed in all of the Co–Co pairs at 3.89 Å and none at 7.81 Å", "energy_meV_per_magnetic_atom": 21}]}, "ground_state": {"method": "r²SCAN", "program": "dft", "energy_above_hull_meV_per_atom": 23}, "notes_on_the_results": {"notes": ["By their coarse meshes of k-points, the list's energies can be several meV off.", "Spins are opposed in all of the Co–Co pairs at 3.89 Å and in none at 5.50 Å. The spins form alternating (111) layers, 2.6 Å apart.", "This is the lowest state found from seven collinear starts. The list's distances and energies, per Co, are from rougher runs with fewer k-points, on the structure relaxed from parallel spins. With the full k-points, and relaxed only where that promised a gain, this state lies 10.5 meV per Co below parallel spins. Relaxing this order promised next to no gain, so its structure is the one to which the parallel start relaxed. The list leaves out further states, from +31 up."]}}